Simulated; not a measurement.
{"formula": "CsBa2Nb3O10", "space_group": "P4/mmm", "property": "Seebeck coefficient against doping and temperature", "of": {"carriers": "electrons"}, "method": {"name": "Boltzmann equation at a constant relaxation time, on HSE06's bands with spin–orbit coupling, as our own script fitted them to its levels and r²SCAN's", "program": "The DFT code and BoltzTraP2 26.3.1", "known_error": "In our only tests with gaps over 1 eV in r²SCAN, on three oxides and TiCoSb, whose gaps reach 2.2 eV, it fell short of all 14 measured coefficients, typically by a third. Our checks add no k-points between the lines that a note describes, so a value can occasionally be off by several times what they show, above all where many bands cross near an edge, as in a supercell."}, "notes": ["Each mass is that of one parabolic band with as many electrons and the same conductivity or Seebeck coefficient.", "While one sign of carrier conducts, the coefficient depends on how the relaxation time changes with energy, and not on its length. The second set of values has scattering in proportion to the density of states, which in doped crystals missed measurements by more, nearly always falling short, and sometimes had the wrong sign.", "The highest power factor is sought among the dopings of 10¹⁷ to 10²¹ per cm³ that give the coefficient the carriers' own sign, and leave the Fermi level within 0.5 eV of the gap.", "Doping only moves the Fermi level in the static crystal's bands, which is crude at 10²¹ per cm³. Phonon drag and polarons are left out, and whether the crystal can be so doped or so heated isn't calculated.", "The remaining notes are on the crystal's structure and ground state.", "The gap in r²SCAN is typically 20 to 30% too narrow, by our tests."], "caution": "Some of these results are doubtful; see the notes after them.", "structure": {"cell": {"a": 3.977, "c": 15.78}, "sites": [["Cs", "1a", 0, 0, 0], ["Ba", "2g", 0, 0, 0.3566], ["Nb", "1d", 0.5, 0.5, 0.5], ["Nb", "2h", 0.5, 0.5, 0.2101], ["O", "2e", 0, 0.5, 0.5], ["O", "2h", 0.5, 0.5, 0.0991], ["O", "2h", 0.5, 0.5, 0.3755], ["O", "4i", 0, 0.5, 0.2349]], "relaxed_in": "r²SCAN", "starting_structure": "a measured one from the Crystallography Open Database"}, "values": {"net_doping_per_cm3": [1e+18, 1e+19, 1e+20, 1e+21], "seebeck_coefficient_microvolt_per_K": {"300 K": [-429, -231, -56, null], "600 K": [-489, -291, -100, null], "900 K": [-525, -326, -132, null]}, "seebeck_coefficient_with_scattering_by_density_of_states_microvolt_per_K": {"300 K": [-427, -229, -53, null], "600 K": [-485, -287, -94, null], "900 K": [-518, -319, -123, null]}, "seebeck_coefficient_by_axis_microvolt_per_K": {"a": {"300 K": [-429, -231, -56, null], "600 K": [-489, -291, -100, null], "900 K": [-525, -326, -132, null]}, "c": {"300 K": [null, null, null, null], "600 K": [null, null, null, null], "900 K": [null, null, null, null]}}, "conductivity_over_relaxation_time_1e18_per_ohm_m_s": {"300 K": [0.064, 0.64, 6.1, null], "600 K": [0.062, 0.62, 6.0, null], "900 K": [0.061, 0.6, 5.9, null]}, "conductivity_over_relaxation_time_by_axis_1e18_per_ohm_m_s": {"a": {"300 K": [0.096, 0.95, 9.1, null], "600 K": [0.093, 0.93, 9.0, null], "900 K": [0.091, 0.91, 8.8, null]}, "c": {"300 K": [null, null, null, null], "600 K": [null, null, null, null], "900 K": [null, null, null, null]}}, "fermi_level_above_the_conduction_band_bottom_eV": {"300 K": [-0.08, -0.01, 0.13, null], "600 K": [-0.19, -0.07, 0.12, null], "900 K": [-0.32, -0.13, 0.11, null]}, "conductivity_mass_in_electron_masses": {"300 K": [0.44, 0.44, 0.46, null], "600 K": [0.45, 0.45, 0.47, null], "900 K": [0.47, 0.47, 0.48, null]}, "seebeck_mass_in_electron_masses": {"300 K": [0.61, 0.58, 0.41, null], "600 K": [0.48, 0.47, 0.39, null], "900 K": [0.42, 0.42, 0.37, null]}, "highest_power_factor_over_relaxation_time_1e10_W_per_m_K2_s": {"300 K": 3.8, "600 K": 7.3, "900 K": 11}, "doping_at_that_power_factor_per_cm3": {"300 K": 2e+19, "600 K": 4e+19, "900 K": 6e+19}, "seebeck_coefficient_at_that_power_factor_microvolt_per_K": {"300 K": -169, "600 K": -170, "900 K": -170}, "gap_of_these_bands_eV": 2.77}, "ground_state": {"method": "r²SCAN", "program": "dft", "energy_above_hull_meV_per_atom": 0, "magnetic_order": "none"}, "notes_on_the_results": {"notes": ["The bands are r²SCAN's, corrected by a fit to HSE06's own levels at 36 k-points. Near the edges the fit misses a point that is left out of it by about 5 meV, on average.", "The bands have a gap of 2.77 eV, against a gap of 1.89 eV in r²SCAN with spin–orbit coupling.", "The sums count the calculated bands' states within 1.2 eV of the band edges, with BoltzTraP2's limit on the Fermi function's argument (fd._FD_XMAX) set to 60. For the second set, our script finds the mean squared velocity at each energy in bins of 0.005 meV, on up to eight randomly shifted k-meshes.", "BoltzTraP2 interpolated the bands from 351 k-points that symmetry leaves distinct, and misses further points near the edges by about 1 meV. The crystal's lattice planes lie up to 15.8 Å apart, so each k-point near a band edge was put on a line of 16 across the zone, at right angles to those planes. As a check, the sums were repeated with lines of half as many, and with a Fourier series that is smoother from one line to the next, each time with other random shifts. That changes the given tables of Seebeck coefficients and conductivities by 5% or less, with a coefficient's size taken as at least 86 μV/K and at most 500. Any that it changes by over 5%, or doesn't give, is null, as is an axis's coefficient wherever its conductivity is. So is any mass or power factor that rests on one, or itself changes by over 10%, or whose best doping isn't settled. The values along an axis are null wherever it conducts under 2% as well as the best, since the fit's errors of a few meV can exceed the bands' own dispersion along it.", "A Seebeck coefficient is also null where the Fermi level would lie over 0.5 eV beyond the gap, which wasn't calculated.", "The values without an axis are for grains of all orientations side by side. It can conduct under 5% as well along c as it does at best, so the coefficient there is of little use."]}, "run_times": {"this_property": ["r²SCAN+SOC single point with band energies, 4 runs (16 atoms, 32 k-points): from 8 s (bands at 6 k-points) to 24 s (bands at 73 k-points) on 16 vCPUs, summing to 68 s.", "Gaussian-process model of a hybrid's correction to the bands, 3 runs: 1 s each on 4 vCPUs (AMD EPYC), summing to 3 s.", "HSE06+SOC single point with band energies, 2 runs (16 atoms, 18 k-points, light settings): 52 s (bands at 12 k-points) and 1.8 min (bands at 18 k-points) on 16 vCPUs (AMD EPYC).", "r²SCAN+SOC single point with band energies, 3 runs (16 atoms, 32 k-points, bands at 86 k-points): 39 to 40 s each on 16 vCPUs (Intel Xeon), summing to 2.0 min.", "BoltzTraP2, band interpolation and Boltzmann transport, 3 runs (16 atoms, 15 bands): from 28 s (191 irreducible k-points) to 43 s (351 irreducible k-points) on 4 vCPUs, summing to 1.9 min.", "Together these used 1.7 vCPU-hours."]}}